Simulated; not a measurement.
{"material": "amorphous Ge₃₈As₇Se₅₅", "nominal_atomic_percent": {"As": 7.0, "Ge": 38.0, "Se": 55.0}, "how_its_cells_were_made": "A learned potential (a NEP) cooled 6 melts of about 99 atoms (starting temperature 1200 K) at 0.7 K/ps, under 0.3 GPa, and another, PET-MAD, annealed them. VASP, in r²SCAN+rVV10 without spin, then relaxed each glass's atoms and volume at 0 K. The melts were cooled under a load, which was chosen to bring six trial glasses near their measured densities. So fast a quench leaves more disorder than a real glass has, and the composition may really crystallise or unmix.", "cell": "Number 2 of 6. One cell's values scatter about the glass's.", "atoms_in_the_cell": {"As": 8, "Ge": 38, "Se": 55}, "structure": {"method": "A learned potential's quench, last relaxed in r²SCAN+rVV10 by our DFT code.", "cubic_cell_side_angstrom": 14.077, "positions_angstrom": {"As": [[10.61, 8.13, 13.44], [4.72, 12.8, 0.66], [5.42, 7.61, 3.27], [8.07, 9.53, 1.37], [12.18, 7.59, 11.52], [10.44, 11.06, 6.47], [1.73, 0.02, 6.82], [6.27, 9.97, 3.0]], "Ge": [[8.82, 6.4, 3.07], [9.31, 8.77, 5.93], [5.24, 5.43, 6.87], [5.9, 3.66, 10.02], [3.32, 7.87, 9.66], [3.49, 2.75, 13.19], [11.04, 13.84, 3.87], [10.61, 3.14, 3.77], [2.83, 13.41, 13.26], [0.14, 2.74, 3.54], [12.8, 1.41, 9.22], [1.63, 2.3, 0.62], [3.43, 13.15, 5.21], [6.43, 7.13, 5.53], [9.23, 1.86, 10.44], [11.21, 10.5, 12.87], [1.81, 6.11, 6.52], [0.61, 5.67, 2.69], [2.46, 12.67, 2.88], [13.32, 12.15, 8.67], [12.11, 4.18, 5.63], [0.75, 8.9, 0.44], [4.98, 1.58, 7.04], [4.45, 10.4, 1.38], [9.2, 11.77, 1.56], [2.13, 10.16, 6.4], [12.73, 4.8, 9.21], [4.49, 10.48, 12.02], [1.42, 5.46, 13.41], [11.92, 7.73, 7.3], [13.33, 8.53, 3.93], [2.35, 12.85, 9.28], [9.26, 5.41, 11.78], [9.95, 10.44, 8.76], [6.73, 3.34, 12.57], [8.7, 0.1, 4.26], [0.19, 0.55, 4.89], [7.75, 13.37, 8.11]], "Se": [[2.49, 2.53, 2.8], [7.66, 13.48, 2.23], [13.12, 7.42, 1.63], [3.58, 4.74, 5.4], [4.34, 8.8, 13.67], [11.4, 1.47, 2.25], [7.77, 12.6, 5.85], [7.57, 1.1, 11.87], [3.62, 0.96, 11.66], [10.61, 5.02, 2.29], [6.79, 6.24, 1.87], [0.79, 0.13, 0.13], [7.0, 9.16, 6.57], [5.43, 2.87, 0.45], [2.74, 2.01, 7.72], [0.15, 13.71, 10.41], [13.66, 6.91, 8.72], [3.07, 4.7, 11.87], [0.46, 7.45, 12.3], [9.9, 7.9, 8.56], [2.61, 10.2, 2.83], [6.03, 12.1, 12.81], [10.98, 4.14, 7.76], [11.38, 1.88, 11.32], [9.78, 12.33, 13.37], [8.71, 4.24, 13.71], [5.05, 0.82, 4.85], [13.34, 10.8, 13.78], [9.44, 0.93, 8.24], [1.44, 7.39, 4.36], [3.44, 8.12, 7.17], [8.42, 5.79, 5.3], [11.79, 6.62, 5.15], [7.92, 11.44, 9.53], [0.28, 12.42, 3.98], [0.3, 3.31, 9.79], [9.58, 8.68, 3.07], [11.72, 5.17, 11.57], [6.54, 3.41, 7.17], [11.23, 11.71, 2.85], [12.07, 0.31, 5.91], [4.23, 11.42, 6.61], [8.44, 2.45, 4.55], [2.56, 6.2, 1.22], [2.3, 11.51, 11.92], [1.23, 10.64, 8.84], [5.01, 9.67, 9.9], [13.93, 3.77, 14.04], [12.6, 9.91, 6.71], [5.63, 0.08, 8.79], [0.29, 3.64, 5.92], [8.78, 7.75, 11.87], [11.7, 10.79, 10.4], [8.43, 4.25, 9.83], [5.28, 6.06, 9.22]]}}, "density": {"method": "The volume that VASP's r²SCAN+rVV10 gave after the learned potential's quench.", "known_error": "It was about 4% under the measured density in 32 chalcogenide glasses and films.", "g_per_cm3": 4.59}, "thermal_conductivity": {"method": "Calculated by the harmonic theory of Allen and Feldman, in r²SCAN+rVV10 without spin, by our plane-wave PAW DFT code. That relaxed the cell's atoms again at its volume, to 0.003 eV/Å, and found its force constants by perturbation theory, at 300 eV and Γ. They were interpolated to 4×4×4 wavevectors, with the long-ranged forces of the Born charges. A mode's diffusivity sums its couplings to the others by the heat flux, and we gave that sum's delta function a Gaussian's standard deviation of 0.4 meV, which is four spacings of the lower half of the modes. The modes have Bose–Einstein statistics, and the structure is frozen at every temperature. Anharmonicity, the long free paths of sound waves, any electrons' heat and a film's interfaces are left out.", "known_error": "It usually reads low, and it failed its check on changes. For about 35 chalcogenide glasses and films at room temperature, it gave a median of about 0.75 of the measured value, and 0.6 to 1.15 for eight in ten. Most bulk selenides read about 0.7, as did Ge₂Sb₂Te₅, the best-measured film, while one laboratory's films and two Te-rich glasses mostly read high. It followed the changes among bulk Ge–Ga–Se glasses, but among like tellurides it did worse than assuming none. Other temperatures are unchecked, and many such glasses soften or crystallise below 600 K.", "at_300_k_w_per_m_k": 0.183, "along_x_y_and_z_at_300_k_w_per_m_k": [0.174, 0.214, 0.16], "by_temperature_w_per_m_k": {"100 K": 0.161, "150 K": 0.173, "200 K": 0.178, "250 K": 0.181, "300 K": 0.183, "400 K": 0.184, "500 K": 0.185, "600 K": 0.185}}, "dielectric_response": {"method": "Perturbation theory in r²SCAN+rVV10 by our DFT code, on one shifted k-point, with the ions' part from the harmonic modes at Γ. One soft mode can dominate that part in a cell.", "known_error": "These weren't checked against measurements, and defect levels in a quenched cell's gap can inflate them. In 99 chalcogenide cells the electronic constant was a median 6% above that of a method in VASP, and the static one 9%. In this cell, the program warned that the k-points may be too few for this response.", "electronic_dielectric_constant": 9.13, "static_dielectric_constant": 15.5, "mean_born_charges_e": {"As": 0.26, "Ge": 2.23, "Se": -1.58}}, "run_times": ["r²SCAN+rVV10 relaxation, perturbation theory with a field and Allen–Feldman sums in our DFT code (101 atoms): 1,137 s on 16 vCPUs (AMD EPYC)."]}